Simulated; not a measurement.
{"formula": "CsTmSiS4", "space_group": "P2_12_12_1", "property": "surface energy and band edges", "of": {"face": "(0 0 1)", "termination": "Cs, with S at 1.14 Å beneath it as cut"}, "method": {"name": "r²SCAN+rVV10 on a slab, with HSE06 for the band edges that are marked so", "program": "our DFT code", "known_error": "In our tests on ten faces, ionisation energies were on average 0.4 eV off in HSE06 and 0.8 in r²SCAN, and up to 1.1 and 1.7 too low (MgO), and seven faces' affinities 0.3 and 0.4 eV off on average, and up to 0.9 and 1.2; the surface energy is untested."}, "notes": ["The cut breaks 19.3 Cs–S (3.55 to 4.13 Å) bonds per nm², for the two new faces together.", "The band edges leave out the 4f levels of Tm, which may really lie in the gap and set the ionisation energy or the affinity.", "The slab is bare and stoichiometric. A learned potential (PET-OMat) chose its cut and starting positions, from which r²SCAN+rVV10 relaxed it, with its middle held. A reconstruction may have been missed.", "The remaining notes are on the crystal's structure and ground state.", "Tm is calculated as trivalent, with its 4f electrons held in the core, so their moment and levels are left out. Its PAW file is pslibrary's, regenerated with an added f projector that was set by agreement with VASP.", "Tm's empty 4f level may really lie below the conduction band, and narrow the gap.", "The gap in r²SCAN+rVV10 is usually too narrow, unless a real 4f level lies inside it."], "structure": {"cell": {"a": 6.25, "b": 6.625, "c": 17.516}, "sites": [["Cs", "4a", 0.0009, 0.0104, 0.0309], ["Tm", "4a", 0.2081, 0.5185, 0.7282], ["Si", "4a", 0.2099, 0.0211, 0.3321], ["S", "4a", 0.0578, 0.5158, 0.0958], ["S", "4a", 0.0632, 0.7458, 0.8523], ["S", "4a", 0.1011, 0.2454, 0.8431], ["S", "4a", 0.1039, 0.0787, 0.2194]], "relaxed_in": "r²SCAN+rVV10", "starting_structure": "a measured one from the Crystallography Open Database", "slab": {"atoms": 56, "thickness_A": 35.0, "surface_cell": {"a": 6.25, "b": 6.62, "gamma": 90.0}}}, "values": {"surface_energy_J_per_m2": 0.26, "ionisation_energy_eV": 3.86, "electron_affinity_eV": 0.53, "ionisation_energy_hse06_eV": 4.25, "electron_affinity_hse06_eV": 0.25, "tensile_surface_stress_averaged_over_directions_N_per_m": 0.1, "outer_atoms_move_out_from_slab_middle_A": {"Cs": -0.18}}, "ground_state": {"method": "r²SCAN+rVV10", "program": "our DFT code", "energy_above_hull_meV_per_atom": 0, "magnetic_order_without_4f_moments": "none"}, "run_times": {"this_property": ["The learned potential PET-OMat, first guess at the structure, which DFT may not use (28 atoms): 11 s on 4 vCPUs (AMD EPYC).", "The learned potential PET-OMat, screening and relaxations of candidate slabs, 4 runs: from 1.9 min (at most 128 atoms, 1 face) to 5.7 min (at most 128 atoms, 14 faces) on 16 vCPUs, summing to 14 min.", "Our DFT code, r²SCAN+rVV10 relaxation in a fixed cell, 7 runs (cell with vacuum): from 25 s (56 atoms, 9 k-points, 2 steps) to 79 s (84 atoms, 3 k-points, 7 steps) on 16 vCPUs, summing to 5.2 min.", "Our DFT code, r²SCAN+rVV10 single point, 12 runs: from 11 s (56 atoms, 2 k-points, cell with vacuum) to 81 s (84 atoms, 8 k-points, cell with vacuum) on 16 vCPUs (AMD EPYC), summing to 6.9 min.", "Our DFT code, r²SCAN+rVV10 single point (28 atoms, 4 k-points, cell with vacuum): 32 s on 4 vCPUs (Intel Xeon).", "Our DFT code, r²SCAN+rVV10 single point with band energies, 3 runs (cell with vacuum): from 75 s (56 atoms, 16 k-points, bands at 16 k-points) to 2.7 min (84 atoms, 8 k-points, bands at 14 k-points) on 16 vCPUs (AMD EPYC), summing to 6.3 min.", "Our DFT code, r²SCAN+rVV10 single point with band energies, 2 runs (28 atoms, bands at 1 k-point): 19 s (8 k-points) and 27 s (12 k-points) on 4 vCPUs (AMD EPYC).", "Our DFT code, HSE06 single point with band energies (28 atoms, 8 k-points, bands at 3 k-points): 2.1 min on 32 vCPUs (AMD EPYC).", "Our DFT code, HSE06 single point, 2 runs (cell with vacuum): 4.0 min (28 atoms, 4 k-points) and 8.4 min (56 atoms, 2 k-points) on 16 vCPUs.", "Our DFT code, HSE06 single point (56 atoms, 2 k-points, cell with vacuum): 31 min on 32 vCPUs (Intel Xeon).", "Together these used 30 vCPU-hours.", "These runs were for 4 cuts of its faces together."]}}